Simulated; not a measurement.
{"material": "amorphous Nb₀.₅Y₀.₅O₁.₇₁N₀.₁₉ on AlGaAs₂", "family": "amorphous insulators on silicon, germanium and other cubic channels", "design": {"channel": "AlGaAs2", "host": "Y", "guest": "Nb", "share": 0.5, "nitrogen": 0.1}, "what": "one cell of amorphous Nb₀.₅Y₀.₅O₁.₇₁N₀.₁₉", "formula": "Nb17Y17N6O59", "method": "Quenched from the melt with the learned potential PET-MAD, which also gave the vibrations, and relaxed with its cell in r²SCAN (our DFT code). The gap with vibrations is from one snapshot, so its difference from the gap at rest is noisy. A gap is at Γ. It passes over one filled level for every 20 anions, and up to as many empty ones that are spread over fewer than ten atoms. The optical permittivity is from r²SCAN in VASP.", "check_against_measurements": {"summary": "This method failed its check, against internal photoemission from one group on 12 channels and photoemission from seven groups on silicon. Between channels, a change in the insulator's conduction edge over the channel's valence edge was 0.68 eV off (root mean square), where 0.5 was allowed and predicting no change gives 0.70. A change of insulator was 0.69 eV off for electrons, against 0.64, and 0.87 for holes, against 0.92. Without silica, both were about twice as far off as predicting no change. Against internal photoemission, the conduction edges of insulators other than silica lay 0.5 eV too low on silicon, on average, and 0.5 eV too high on germanium. Barriers for holes were 0.7 eV too high on average, and Al₂O₃'s and HfO₂'s on silicon 0.9 to 2.3 eV too high. Nine of the alloy channels weren't compared, SiGe among them. The channel's gap, which the barrier for electrons subtracts, is unchecked, as are the density, the permittivity and the bonds.", "properties": {}}, "caveats": ["By our own rule, a cell is partly crystallised if its cations' strongest Bragg peak is over half a perfect crystal's. Glassy ones have 0.15 to 0.4 of it, and some lie between.", "The hybrid's gaps of these glasses can miss those of real films by about 2 eV either way. Silica's is 9.9 eV against a measured 8.9 (Afanas'ev and Stesmans, 2000)."], "quench_ps": 14.1, "partly_crystallised": false, "gap_ev": {"r2scan": 3.325, "hse06": 4.282, "dielectric_dependent_pbe0": 4.699, "dielectric_dependent_pbe0_with_vibrations": 4.555}, "cations": {"Nb": {"anions_around": 6.0, "median_bond_angstrom": 2.0}, "Y": {"anions_around": 7.176, "median_bond_angstrom": 2.338}}, "largest_force_left_ev_angstrom": 0.039, "structure_from_learned_potential": {"lattice_angstrom": [[11.306, 0.0, 0.0], [0.0, 11.306, 0.0], [0.0, 0.0, 11.306]], "sites_fractional": [["Nb", 0.6662, 0.0681, 0.5387], ["Nb", 0.3383, 0.602, 0.4372], ["Nb", 0.3619, 0.3503, 0.2082], ["Y", 0.1701, 0.7839, 0.5943], ["Y", 0.7191, 0.3347, 0.6863], ["O", 0.1522, 0.8681, 0.168], ["O", 0.1812, 0.656, 0.961], ["Nb", 0.6485, 0.1276, 0.2378], ["O", 0.8767, 0.6929, 0.8042], ["O", 0.6686, 0.6023, 0.642], ["O", 0.5189, 0.249, 0.9079], ["O", 0.8098, 0.1612, 0.6042], ["O", 0.5134, 0.3856, 0.7222], ["Nb", 0.1951, 0.0402, 0.1329], ["O", 0.1365, 0.8768, 0.4241], ["O", 0.3143, 0.6993, 0.2869], ["O", 0.0587, 0.6456, 0.2358], ["O", 0.1939, 0.3754, 0.2388], ["Y", 0.1272, 0.512, 0.1028], ["O", 0.3508, 0.2441, 0.6175], ["O", 0.7884, 0.051, 0.2527], ["O", 0.1092, 0.5747, 0.7049], ["Nb", 0.6822, 0.5598, 0.464], ["O", 0.9423, 0.8418, 0.3081], ["Y", 0.2027, 0.3847, 0.6653], ["N", 0.2843, 0.1969, 0.0869], ["Y", 0.4556, 0.4425, 0.9166], ["Y", 0.7831, 0.7704, 0.6436], ["O", 0.886, 0.9561, 0.9398], ["O", 0.1769, 0.6488, 0.4537], ["O", 0.7412, 0.9497, 0.7133], ["O", 0.7622, 0.4183, 0.8683], ["O", 0.2489, 0.0541, 0.2906], ["O", 0.872, 0.2806, 0.0728], ["N", 0.002, 0.0555, 0.7226], ["Y", 0.4739, 0.3448, 0.4932], ["Y", 0.4158, 0.0574, 0.3865], ["O", 0.5051, 0.0323, 0.219], ["O", 0.9851, 0.5387, 0.9358], ["O", 0.9156, 0.3429, 0.6804], ["Y", 0.8525, 0.6701, 0.2668], ["O", 0.1044, 0.0977, 0.967], ["O", 0.3132, 0.1314, 0.8414], ["O", 0.4927, 0.037, 0.7825], ["Nb", 0.8523, 0.0344, 0.8017], ["Nb", 0.2067, 0.2405, 0.9409], ["Y", 0.8893, 0.0831, 0.0865], ["O", 0.6639, 0.1088, 0.0624], ["Y", 0.1853, 0.9821, 0.8272], ["O", 0.304, 0.3492, 0.8377], ["O", 0.1011, 0.3522, 0.0025], ["Nb", 0.1553, 0.7668, 0.2952], ["O", 0.7266, 0.684, 0.1231], ["O", 0.6101, 0.488, 0.0336], ["O", 0.9021, 0.5081, 0.1375], ["O", 0.3606, 0.2471, 0.3575], ["O", 0.443, 0.7195, 0.0453], ["Y", 0.6797, 0.2968, 0.0113], ["Y", 0.7873, 0.5844, 0.9711], ["O", 0.2978, 0.4563, 0.5081], ["N", 0.3713, 0.7156, 0.5715], ["N", 0.5226, 0.9678, 0.5403], ["O", 0.0471, 0.1034, 0.1926], ["O", 0.6694, 0.3944, 0.5076], ["O", 0.4323, 0.4766, 0.3057], ["Nb", 0.8531, 0.375, 0.2289], ["Y", 0.5438, 0.6114, 0.171], ["Nb", 0.9475, 0.9287, 0.4473], ["O", 0.298, 0.9656, 0.02], ["O", 0.4947, 0.2672, 0.1425], ["O", 0.808, 0.1845, 0.8633], ["O", 0.9991, 0.0879, 0.4653], ["O", 0.5581, 0.7849, 0.7123], ["N", 0.4038, 0.6044, 0.813], ["O", 0.7815, 0.9454, 0.4824], ["O", 0.3405, 0.4684, 0.078], ["O", 0.3461, 0.846, 0.8292], ["O", 0.8091, 0.6713, 0.4749], ["Nb", 0.491, 0.6366, 0.6679], ["Nb", 0.0416, 0.6561, 0.8268], ["Nb", 0.9849, 0.1952, 0.6234], ["Y", 0.1306, 0.2167, 0.3488], ["O", 0.0955, 0.2613, 0.7782], ["O", 0.2815, 0.9493, 0.6407], ["O", 0.969, 0.8296, 0.5791], ["O", 0.703, 0.2937, 0.2218], ["N", 0.6014, 0.151, 0.4098], ["O", 0.7856, 0.4941, 0.3338], ["Nb", 0.4455, 0.2155, 0.7509], ["Nb", 0.3374, 0.7157, 0.9248], ["O", 0.6098, 0.6512, 0.3467], ["Nb", 0.4445, 0.918, 0.6802], ["O", 0.5008, 0.5442, 0.5157], ["Y", 0.9446, 0.3414, 0.8826], ["Y", 0.4559, 0.0932, 0.0239], ["O", 0.1124, 0.2689, 0.5381], ["O", 0.5866, 0.1869, 0.6498], ["O", 0.9626, 0.3113, 0.3216], ["O", 0.1076, 0.8057, 0.7884]]}, "structure_after_r2scan": {"lattice_angstrom": [[11.046, 0.362, -0.05], [0.362, 11.045, -0.012], [-0.05, -0.012, 11.334]], "sites_fractional": [["Nb", 0.6638, 0.0701, 0.5471], ["Nb", 0.3556, 0.5995, 0.4277], ["Nb", 0.3659, 0.3255, 0.2082], ["Y", 0.1947, 0.7657, 0.6189], ["Y", 0.7109, 0.3717, 0.68], ["O", 0.1428, 0.8662, 0.1794], ["O", 0.1672, 0.6563, 0.9737], ["Nb", 0.65, 0.1078, 0.2256], ["O", 0.8738, 0.7124, 0.8157], ["O", 0.6857, 0.5803, 0.6274], ["O", 0.5109, 0.2833, 0.8994], ["O", 0.7999, 0.1648, 0.6294], ["O", 0.5132, 0.4562, 0.738], ["Nb", 0.1851, 0.029, 0.1317], ["O", 0.1486, 0.8881, 0.4577], ["O", 0.3116, 0.7044, 0.2867], ["O", 0.0553, 0.6478, 0.2455], ["O", 0.1919, 0.3668, 0.2365], ["Y", 0.1139, 0.5137, 0.104], ["O", 0.3458, 0.252, 0.6203], ["O", 0.7932, 0.02, 0.2246], ["O", 0.1133, 0.5855, 0.7121], ["Nb", 0.6671, 0.553, 0.447], ["O", 0.958, 0.839, 0.3449], ["Y", 0.1944, 0.3939, 0.6485], ["N", 0.3044, 0.1645, 0.0961], ["Y", 0.4305, 0.4875, 0.9178], ["Y", 0.7847, 0.7602, 0.6353], ["O", 0.9329, 0.9605, 0.9133], ["O", 0.1811, 0.6535, 0.4552], ["O", 0.7317, 0.9427, 0.7245], ["O", 0.7592, 0.4267, 0.8668], ["O", 0.2475, 0.0398, 0.2896], ["O", 0.8712, 0.2969, 0.0654], ["N", 0.9956, 0.0317, 0.6809], ["Y", 0.4741, 0.3214, 0.4819], ["Y", 0.4234, 0.0244, 0.376], ["O", 0.5153, 0.0004, 0.2062], ["O", 0.981, 0.5389, 0.9284], ["O", 0.912, 0.3578, 0.6725], ["Y", 0.8506, 0.6888, 0.263], ["O", 0.1069, 0.1214, 0.9797], ["O", 0.315, 0.1318, 0.8538], ["O", 0.5177, 0.0621, 0.7978], ["Nb", 0.8542, 0.0336, 0.782], ["Nb", 0.2353, 0.2546, 0.965], ["Y", 0.8901, 0.0879, 0.0624], ["O", 0.668, 0.0987, 0.0434], ["Y", 0.1525, 0.0153, 0.8212], ["O", 0.3009, 0.3581, 0.8236], ["O", 0.0976, 0.3518, 0.9969], ["Nb", 0.1444, 0.7683, 0.3164], ["O", 0.7133, 0.7094, 0.1208], ["O", 0.6018, 0.4961, 0.0339], ["O", 0.898, 0.5242, 0.1346], ["O", 0.3608, 0.2238, 0.3532], ["O", 0.3976, 0.6637, 0.0413], ["Y", 0.6695, 0.3006, 0.0076], ["Y", 0.7814, 0.5963, 0.9686], ["O", 0.2992, 0.4527, 0.4952], ["N", 0.3863, 0.7087, 0.558], ["N", 0.5217, 0.9782, 0.5663], ["O", 0.0407, 0.1076, 0.1916], ["O", 0.687, 0.3849, 0.4795], ["O", 0.4333, 0.4588, 0.2908], ["Nb", 0.8414, 0.3841, 0.2186], ["Y", 0.5473, 0.6237, 0.1757], ["Nb", 0.9693, 0.9314, 0.4846], ["O", 0.2628, 0.9321, 0.996], ["O", 0.5123, 0.2475, 0.1506], ["O", 0.8225, 0.1791, 0.8721], ["O", 0.985, 0.1031, 0.4596], ["O", 0.5802, 0.7656, 0.7118], ["N", 0.3738, 0.6612, 0.7988], ["O", 0.7895, 0.9432, 0.502], ["O", 0.3167, 0.404, 0.0527], ["O", 0.4597, 0.8665, 0.9013], ["O", 0.7904, 0.6698, 0.4498], ["Nb", 0.4944, 0.6211, 0.67], ["Nb", 0.0442, 0.6679, 0.8393], ["Nb", 0.9832, 0.2036, 0.6143], ["Y", 0.1249, 0.2167, 0.3429], ["O", 0.092, 0.2322, 0.7554], ["O", 0.3071, 0.9263, 0.6993], ["O", 0.979, 0.8025, 0.5989], ["O", 0.719, 0.2704, 0.2209], ["N", 0.6047, 0.13, 0.4009], ["O", 0.7272, 0.5169, 0.2831], ["Nb", 0.4367, 0.2251, 0.7601], ["Nb", 0.3179, 0.7621, 0.929], ["O", 0.544, 0.6578, 0.3669], ["Nb", 0.4749, 0.9155, 0.7202], ["O", 0.5037, 0.5147, 0.5197], ["Y", 0.9461, 0.3395, 0.875], ["Y", 0.4703, 0.0438, 0.0032], ["O", 0.1045, 0.2792, 0.5257], ["O", 0.5743, 0.2232, 0.6427], ["O", 0.9548, 0.3417, 0.3237], ["O", 0.1452, 0.8086, 0.8153]]}, "run_times": ["r²SCAN and HSE06 on the channel's crystal in our DFT code (8 atoms): 41 s on 16 vCPUs (AMD EPYC).", "melt, quench and vibrations of the glass with PET-MAD, 6 runs (99 atoms): 1,656 to 3,267 s each on 4 vCPUs (AMD EPYC).", "r²SCAN relaxation of the glass in our DFT code, 6 runs (99 atoms): 288 to 817 s each on 16 vCPUs (AMD EPYC, Intel Xeon).", "levels of the glass in our DFT code, once with HSE06 and twice with dielectric-dependent PBE0, 6 runs (99 atoms): 209 to 540 s each on 16 vCPUs (AMD EPYC, Intel Xeon).", "melt and quench of the insulator on the channel with PET-MAD, 10 runs (227 atoms): 966 to 1,343 s each on 16 vCPUs (AMD EPYC).", "r²SCAN relaxation of the stack in our DFT code, 10 runs (227 atoms): 185 to 435 s each on 16 vCPUs (AMD EPYC, Intel Xeon)."]}